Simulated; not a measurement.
{"formula": "Ce2NpTaN6", "space_group": "P2_1/c", "property": "plasma frequency and Fermi velocity", "method": {"name": "r²SCAN", "program": "The DFT code and BoltzTraP2 26.3.1", "known_error": "In our tests on 28 metals, its plasma frequencies missed the measured ones by 13% in the median and were mostly too high, most of all in the magnets Fe and FeSn, at 1.7 and 2.6 times the measured."}, "notes": ["BoltzTraP2 interpolated the bands from 579 irreducible k-points. The sums over the Fermi surface are at 300 K, without spin–orbit coupling. The plasma frequency is Drude's, unscreened. All electrons are taken to have one mean free path λ, which isn't calculated. Correlations that make electrons heavier are left out.", "In reality an actinide's 5f bands are much changed by spin–orbit coupling and by correlation, which are left out, so these figures are only a rough guide wherever those bands reach the Fermi level.", "These are the figures of the magnetic order that is given, and can change much with that order.", "Where Ce's 4f states lie at the Fermi level, their correlation can make the real velocity and plasma frequency far lower.", "The remaining notes are on the crystal's structure and ground state.", "r²SCAN leaves the 4f electron of trivalent Ce at the Fermi level, which can make an insulator a metal. A partly filled 4f shell has several states in r²SCAN, and a calculation can end in one that is up to 0.1 eV per atom above the lowest.", "A partly filled 5f shell has several states in r²SCAN, and a calculation can end in one that is up to 0.1 eV per atom above the lowest, with another gap and another ranking of the magnetic orders. In our tests, r²SCAN's volumes for metals with moments on uranium, plutonium or americium ran from 6% too small to 15% too large.", "The ground state's moments on neptunium are the spins alone, without the orbital moments that spin–orbit coupling brings. The real moments on neptunium, and their order, may be quite different, and in many such metals they vanish.", "DFT can miss strong correlation in the 5f bands of neptunium, so the real states at the Fermi level may be quite different.", "r²SCAN can give a metal moments that are too large, or that the real one lacks, and can choose the wrong order."], "structure": {"cell": {"a": 5.724, "b": 5.791, "c": 9.953, "beta": 125.04}, "sites": [["Ce", "4e", 0.2581, 0.0429, 0.7495], ["Np", "2a", 0, 0, 0], ["Ta", "2d", 0.5, 0, 0.5], ["N", "4e", 0.1509, 0.0296, 0.255], ["N", "4e", 0.2645, 0.6996, 0.0553], ["N", "4e", 0.3526, 0.2032, 0.0535]], "relaxed_in": "r²SCAN", "starting_structure": "a calculated one from the Alexandria database"}, "values": {"plasma_frequency_eV": 0.59, "rms_fermi_velocity_1e5_m_per_s": 0.5, "resistivity_times_mean_free_path_1e-16_ohm_m2": 76.9, "lowest_plasma_frequency_eV": 0.51, "highest_plasma_frequency_eV": 0.64, "resistivity_times_mean_free_path_along_best_axis_1e-16_ohm_m2": 64.5, "resistivity_times_mean_free_path_along_worst_axis_1e-16_ohm_m2": 107, "spin_polarisation_of_current_percent": 100}, "ground_state": {"method": "r²SCAN", "program": "dft", "energy_above_hull_meV_per_atom": 32, "magnetic_order": "ferromagnetic"}, "notes_on_the_results": {"notes": ["The plasma frequency is 0.64 eV along b, 0.62 at 11° from the normal to the ab plane and 0.51 at 11° from a, with a root mean square of 0.59.", "The resistivity times λ is 64.5 × 10⁻¹⁶ Ω m² along b, 70.5 at 6° from the normal to the ab plane and 107 at 6° from a, with a harmonic mean of 76.9.", "The mean plasma frequency is 0.59 eV for the majority spin and 0.00 eV for the minority spin, which add in squares. In these sums the two spins have 0.73 and 0.00 states per eV and atom. With one relaxation time, the current's spin polarisation is 100%, in favour of the majority spin."]}, "run_times": {"this_property": ["r²SCAN single point with band energies, 6 runs (20 atoms, 336 k-points, spin-polarised): from 90 s (bands at 84 k-points) to 6.4 min (bands at 320 k-points) on 16 vCPUs, summing to 22 min.", "BoltzTraP2, band interpolation and Boltzmann transport, 3 runs (20 atoms, 9 bands): from 3 s (84 irreducible k-points) to 3 s (579 irreducible k-points) on 4 vCPUs (Intel Xeon), summing to 9 s.", "Together these used 6.0 vCPU-hours."]}}